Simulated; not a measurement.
{"series": "surface segregation, as the face changes (dopant: Si; its sublattice: cation sites; crystal: InAs; cover: none)", "what_changes": "the face", "about": "These values are gathered from the members' own records, and the series may have further members that aren't given here. A pair of members is compared in the methods that have both. The methods disagree on it if two put it in opposite orders, each by more than any stated margin, and it's otherwise too close to tell if one is within that margin. Signs are counted likewise. A percentage is null where the mean size is within the margin. Agreement between methods doesn't show that they're right.", "quantities": [{"quantity": "the segregation energy from a deep layer to the lowest site in the outermost layer of the atoms that it replaces, with any cover left in place, in eV", "methods_and_checks": ["Plane-wave PAW DFT on slabs in the DFT code, with no zero-point terms. The structures were relaxed with r²SCAN+rVV10, and any other method is a single point on those. This sort of step missed our check against measurements. Against 6 measured segregation enthalpies on Si(001) and Ge(001), r²SCAN+rVV10 was off by 0.29 eV on average (53% of their mean size), and too low in 4. On the same structures the error was 0.30 eV (53%) in HSE06-D3(BJ), 0.26 eV (47%) in rev-vdW-DF2, 0.28 eV (51%) in RPBE. Of 9 differences over 0.3 eV between those cases, r²SCAN+rVV10 had the right sign in 8, and was off by 0.39 eV (72%) on average. The references are all one laboratory's, from growth that may not have reached equilibrium, and no compound was checked. RPBE has no dispersion term, so can put a state that dispersion binds, as it does a large adsorbed molecule, far too high. The methods' agreement is therefore also counted without it. "], "members": [{"member": "(001)-β2(2×4)", "note": "The program warned of one of its states in HSE06-D3(BJ).", "r²SCAN+rVV10": -0.1, "HSE06-D3(BJ)": -0.13, "rev-vdW-DF2": -0.07, "RPBE": -0.04}, {"member": "(110)", "note": "Its own record lists a doubt. On a finer k-mesh, r²SCAN+rVV10 gives -0.36 eV. The program warned of one of its states in HSE06-D3(BJ).", "r²SCAN+rVV10": -0.53, "HSE06-D3(BJ)": -0.64, "rev-vdW-DF2": -0.17, "RPBE": -0.22}, {"member": "(111)B-2×2", "r²SCAN+rVV10": -0.34, "HSE06-D3(BJ)": -0.39, "rev-vdW-DF2": -0.29, "RPBE": -0.35}], "agreement": {"margin": 0.03, "all methods but RPBE": {"on_each_member's_sign": {"agree": 3, "disagree": 0}, "on_each_pair's_order": {"agree": 2, "disagree": 1}}, "all methods": {"on_each_member's_sign": {"agree": 3, "disagree": 0}, "on_each_pair's_order": {"agree": 2, "disagree": 1}}, "HSE06-D3(BJ) against r²SCAN+rVV10": {"on_each_member's_sign": {"agree": 3, "disagree": 0}, "on_each_pair's_order": {"agree": 3, "disagree": 0}, "mean_difference": -0.0633, "mean_absolute_difference_as_percent_of_the_mean_size": 19.6, "mean_absolute_difference_in_changes_between_members_as_percent_of_their_mean_size": 18.6}, "rev-vdW-DF2 against r²SCAN+rVV10": {"on_each_member's_sign": {"agree": 3, "disagree": 0}, "on_each_pair's_order": {"agree": 2, "disagree": 1}, "mean_difference": 0.147, "mean_absolute_difference_as_percent_of_the_mean_size": 45.4, "mean_absolute_difference_in_changes_between_members_as_percent_of_their_mean_size": 76.7}, "RPBE against r²SCAN+rVV10": {"on_each_member's_sign": {"agree": 3, "disagree": 0}, "on_each_pair's_order": {"agree": 2, "disagree": 1}, "mean_difference": 0.12, "mean_absolute_difference_as_percent_of_the_mean_size": 39.2, "mean_absolute_difference_in_changes_between_members_as_percent_of_their_mean_size": 74.4}}}, {"quantity": "the segregation energy from a deep layer to the lowest site in the second outermost layer of the atoms that it replaces, with any cover left in place, in eV", "methods_and_checks": ["Plane-wave PAW DFT on slabs in the DFT code, with no zero-point terms. The structures were relaxed with r²SCAN+rVV10, and any other method is a single point on those. This sort of step missed our check against measurements. Against 6 measured segregation enthalpies on Si(001) and Ge(001), r²SCAN+rVV10 was off by 0.29 eV on average (53% of their mean size), and too low in 4. On the same structures the error was 0.30 eV (53%) in HSE06-D3(BJ), 0.26 eV (47%) in rev-vdW-DF2, 0.28 eV (51%) in RPBE. Of 9 differences over 0.3 eV between those cases, r²SCAN+rVV10 had the right sign in 8, and was off by 0.39 eV (72%) on average. The references are all one laboratory's, from growth that may not have reached equilibrium, and no compound was checked. RPBE has no dispersion term, so can put a state that dispersion binds, as it does a large adsorbed molecule, far too high. The methods' agreement is therefore also counted without it. "], "members": [{"member": "(001)-β2(2×4)", "note": "The program warned of one of its states in HSE06-D3(BJ).", "r²SCAN+rVV10": -0.09, "HSE06-D3(BJ)": -0.11, "rev-vdW-DF2": -0.12, "RPBE": -0.13}, {"member": "(110)", "note": "Its own record lists a doubt. On a finer k-mesh, r²SCAN+rVV10 gives -0.2 eV. The program warned of one of its states in HSE06-D3(BJ).", "r²SCAN+rVV10": -0.35, "HSE06-D3(BJ)": -0.39, "rev-vdW-DF2": -0.14, "RPBE": -0.17}, {"member": "(111)B-2×2", "r²SCAN+rVV10": 0.13, "HSE06-D3(BJ)": 0.14, "rev-vdW-DF2": 0.12, "RPBE": 0.08}], "agreement": {"margin": 0.03, "all methods but RPBE": {"on_each_member's_sign": {"agree": 3, "disagree": 0}, "on_each_pair's_order": {"agree": 2, "disagree": 0, "too_close_to_tell": 1}}, "all methods": {"on_each_member's_sign": {"agree": 3, "disagree": 0}, "on_each_pair's_order": {"agree": 2, "disagree": 0, "too_close_to_tell": 1}}, "HSE06-D3(BJ) against r²SCAN+rVV10": {"on_each_member's_sign": {"agree": 3, "disagree": 0}, "on_each_pair's_order": {"agree": 3, "disagree": 0}, "mean_difference": -0.0167, "mean_absolute_difference_as_percent_of_the_mean_size": 12.3, "mean_absolute_difference_in_changes_between_members_as_percent_of_their_mean_size": 10.4}, "rev-vdW-DF2 against r²SCAN+rVV10": {"on_each_member's_sign": {"agree": 3, "disagree": 0}, "on_each_pair's_order": {"agree": 2, "disagree": 0, "too_close_to_tell": 1}, "mean_difference": 0.0567, "mean_absolute_difference_as_percent_of_the_mean_size": 43.9, "mean_absolute_difference_in_changes_between_members_as_percent_of_their_mean_size": 50.0}, "RPBE against r²SCAN+rVV10": {"on_each_member's_sign": {"agree": 3, "disagree": 0}, "on_each_pair's_order": {"agree": 3, "disagree": 0}, "mean_difference": 0.03, "mean_absolute_difference_as_percent_of_the_mean_size": 47.4, "mean_absolute_difference_in_changes_between_members_as_percent_of_their_mean_size": 47.9}}}]}